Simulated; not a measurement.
{"formula": "RbNa2BO3", "space_group": "Pmmn", "property": "electronic permittivity and Born charges", "method": {"name": "HSE06 perturbation theory, with the ions held, on the structure from r²SCAN", "program": "dft", "known_error": "In our tests of HSE06 on 19 crystals without moments, the electronic permittivity was typically 2% from the measured one, and at worst 35% too low."}, "notes": ["The indices and the reflectance, at normal incidence, hold well below the gap and above the vibrations, and the polarisability is by Clausius and Mossotti's relation. A single permittivity is a mean over directions, and the single index and the reflectance follow from the mean electronic permittivity. The principal indices are listed lowest first, and the birefringence is their spread.", "Tensors have x along a and y in the plane of a and b, and a Born tensor is that of the atom at its site's listed position, with a row for each direction of the field. An element's sites are numbered in the structure's order.", "The structure's stability wasn't tested in HSE06.", "The remaining notes are on the crystal's structure and ground state.", "The gap in r²SCAN is typically 20 to 30% too narrow, by our tests."], "structure": {"origin_choice": 2, "cell": {"a": 5.668, "b": 6.084, "c": 5.526}, "sites": [["Rb", "2a", 0.25, 0.25, 0.1104], ["Na", "4e", 0.25, 0.5187, 0.6343], ["B", "2b", 0.25, 0.75, 0.2133], ["O", "2b", 0.25, 0.75, 0.9639], ["O", "4f", 0.5398, 0.25, 0.655]], "relaxed_in": "r²SCAN", "starting_structure": "a measured one from the Crystallography Open Database"}, "values": {"electronic_permittivity": 2.44, "refractive_index": 1.56, "principal_refractive_indices": [1.531, 1.576, 1.577], "birefringence": 0.047, "reflectance_below_the_gap": 0.048, "electronic_polarisability_Å3_per_formula_unit": 7.37, "electronic_permittivity_tensor": [[2.49, 0, 0], [0, 2.34, 0], [0, 0, 2.48]], "born_charges_e": [{"site": "Rb", "mean": 1.21, "tensor": [[1.37, 0, 0], [0, 1.19, 0], [0, 0, 1.07]]}, {"site": "Na", "mean": 1.04, "tensor": [[1.0, 0, 0], [0, 1.04, -0.06], [0, -0.07, 1.1]]}, {"site": "B", "mean": 1.73, "tensor": [[2.46, 0, 0], [0, 0.33, 0], [0, 0, 2.39]]}, {"site": "O1", "mean": -1.7, "tensor": [[-1.53, 0, 0], [0, -1.24, 0], [0, 0, -2.32]]}, {"site": "O2", "mean": -1.66, "tensor": [[-2.15, 0, -0.42], [0, -1.17, 0], [-0.41, 0, -1.67]]}]}, "ground_state": {"method": "r²SCAN", "program": "dft", "energy_above_hull_meV_per_atom": 0, "magnetic_order": "none"}, "run_times": {"this_property": ["HSE06 single point (14 atoms, 3×3×3 k-mesh): 8 s on 16 vCPUs (AMD EPYC).", "HSE06 DFPT permittivity and Born charges with their ground state (14 atoms, 3×3×3 k-mesh, further k-points of its own for the field's response): 41 s on 16 vCPUs (AMD EPYC).", "Together these used 13 vCPU-minutes."]}}